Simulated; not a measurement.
{"formula": "CaCu6Ga4", "space_group": "P-6m2", "property": "relaxed structure and formation energy", "method": {"name": "r²SCAN", "program": "dft", "known_error": "On alloys and other crystals with few anions or none in our tests, it missed measured formation enthalpies by 0.05 eV per atom and volumes by 1.5% on average. Its competing phases and elements may have used any of our builds. Put on one zero, their energies agreed within 0.13 meV per atom in nine of ten, but about one magnetic run in fifty ended in another state."}, "notes": ["A learned potential took the relaxation's first steps, and DFT finished it. No distortion of lower symmetry was looked for, except any that an order of spins or orbitals brings, so the crystal may be unstable against one.", "The hull is built from a list of measured and predicted phases of these elements, in the same method. Most of those were relaxed by a learned potential and then loosely by DFT, which in a few left the potential's cell as it was.", "In our tests the cohesive energies of 22 transition metals missed by 0.4 eV per atom on average, and a compound carries its elements' errors in proportion.", "The states at the Fermi level are averaged over about 0.1 eV.", "A label such as Cu1 counts that element's sites, in the structure's order.", "The formation energy is relative to fcc Ca, fcc Cu and α-Ga.", "Our list of phases has no other structure of this formula, so none was compared."], "structure": {"cell": {"a": 6.862, "c": 4.018}, "sites": [["Ca", "1a", 0, 0, 0], ["Cu", "3j", 0.5403, 0.4597, 0], ["Cu", "3k", 0.2104, 0.7896, 0.5], ["Ga", "1c", "1/3", "2/3", 0], ["Ga", "3k", 0.8033, 0.1967, 0.5]], "relaxed_in": "r²SCAN", "before_relaxation": {"source": "a calculated one from the Alexandria database", "space_group": "P-6m2", "cell": {"a": 6.962, "c": 4.047}, "sites": [["Ca", "1a", 0, 0, 0], ["Cu", "3j", 0.5404, 0.4596, 0], ["Cu", "3k", 0.21, 0.79, 0.5], ["Ga", "1c", "1/3", "2/3", 0], ["Ga", "3k", 0.8047, 0.1953, 0.5]]}}, "values": {"formation_energy_eV_per_atom": -0.18, "energy_above_hull_meV_per_atom": 61, "cohesive_energy_eV_per_atom": 3.53, "band_gap_eV": 0.0, "states_at_fermi_level_per_eV_per_atom": 0.34, "unenhanced_sommerfeld_coefficient_mJ_per_K2_per_mol_of_atoms": 0.8, "density_g_per_cm3": 7.1, "volume_Å3_per_atom": 14.9, "magnetic_order": "none", "dimensions_of_bonding": 3, "is_polar": false, "nearest_neighbours_Å": {"Cu–Ga": 2.42, "Ca–Ga": 3.08}, "neighbours": {"Ca": "6 Ga at 3.08 Å and 12 Cu (6 at 3.21 and 6 at 3.46 Å)", "Cu1": "5 Ga (1 at 2.46 and 4 at 2.55 Å), 6 Cu (2 at 2.60 and 4 at 2.94 Å) and 2 Ca at 3.46 Å", "Cu2": "4 Ga (2 at 2.42 and 2 at 2.48 Å), 6 Cu (2 at 2.53 and 4 at 2.94 Å) and 2 Ca at 3.21 Å", "Ga1": "9 Cu (3 at 2.46 and 6 at 2.48 Å)", "Ga2": "6 Cu (2 at 2.42 and 4 at 2.55 Å), 2 Ga at 2.81 Å and 2 Ca at 3.08 Å"}, "lowest_mixture_of_other_formulas": [{"formula": "CaCu9Ga4", "space_group": "I4/mcm", "share_of_atoms": 0.609, "formation_energy_eV_per_atom": -0.201, "structure_is_from": "Alexandria"}, {"formula": "CaCuGa3", "space_group": "Cmcm", "share_of_atoms": 0.237, "formation_energy_eV_per_atom": -0.424, "structure_is_from": "Alexandria"}, {"formula": "Cu9Ga4", "space_group": "P-43m", "share_of_atoms": 0.154, "formation_energy_eV_per_atom": -0.118, "structure_is_from": "the Materials Project"}], "energy_above_that_mixture_meV_per_atom": 61}, "notes_on_the_results": {"notes": ["No lower state came from starting with parallel spins."]}, "run_times": {"relaxation_and_ground_state": ["The learned potential PET-MAD, first guess at the structure, which DFT may not use (11 atoms): 12 s on 4 vCPUs (Intel Xeon).", "r²SCAN single point, 5 runs (11 atoms): from 12 s (225 k-points, light settings) to 35 s (768 k-points) on 4 vCPUs (Intel Xeon), summing to 1.8 min.", "r²SCAN relaxation, 2 runs (11 atoms): 8 s (324 k-points, 4 steps) and 16 s (768 k-points, 5 steps) on 16 vCPUs (Intel Xeon).", "r²SCAN single point with band energies (11 atoms, 360 k-points, bands at 134 k-points): 31 s on 16 vCPUs (Intel Xeon).", "Together these used 23 vCPU-minutes."]}}